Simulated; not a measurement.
{"formula": "Sr2RuSbO6", "space_group": "P2_1/c", "property": "Mössbauer parameters", "of": {"nucleus": "121Sb"}, "method": {"name": "r²SCAN", "program": "dft", "known_error": "In our tests its isomer shifts missed 16 measured ones by 0.5 mm/s on average, and its quadrupole couplings missed 83 measured ones of various elements, three of them Sb's, by 10% in the median."}, "notes": ["The parameters are for atoms at rest. Velocities are for the γ ray of 37.13 keV. The coupling is eQVzz, for the ground level's tabulated quadrupole moment Q of −543 mb (Stone, IAEA, INDC(NDS)-0833, 2021).", "The hyperfine field rests on the calculated magnetic order, leaves out its orbital and dipolar parts, and isn't given as a value. At Sb in Pd₂MnSb it was 15% too large (Phys. Rev. C 13, OSTI 7362589).", "The isomer shift is against InSb, from the density at the nucleus by a straight line that is fitted to the measured shifts of 16 sites. In our tests that line put InSb itself at +0.47 mm/s, and not at zero. How well it ranks similar crystals hasn't been tested.", "Spin–orbit coupling is left out, which can move the gradients at and beside Sb. In our tests it moved some heavy elements' by next to nothing, and Bi's in Bi₂Se₃ by over half.", "The gradients are those of the magnetic state, whose order, uneven filling of the orbitals or slight distortion can give a site a gradient or an asymmetry that the structure's symmetry forbids.", "The remaining notes are on the crystal's structure and ground state.", "The magnetic orders were compared without spin–orbit coupling, which is strong on Ru, and can change which is lowest.", "r²SCAN can choose the wrong magnetic order, or give one to a crystal that really has none."], "caution": "The crystal's structure or ground state is in some doubt; see the notes after the results.", "values": {"sites": {"Sb": {"isomer_shift_mm_per_s": 7.38, "quadrupole_coupling_mm_per_s": 1.84, "Vzz_1e21_V_per_m2": -4.2, "asymmetry": 0.25, "Vzz_axis": "towards a neighbouring O", "contact_hyperfine_field_T": null}}}, "structure": {"cell": {"a": 5.634, "b": 5.679, "c": 9.719, "beta": 125.18}, "sites": [["Sr", "4e", 0.244, 0.0293, 0.7501], ["Ru", "2a", 0, 0, 0], ["Sb", "2d", 0.5, 0, 0.5], ["O", "4e", 0.1874, 0.205, 0.4664], ["O", "4e", 0.2582, 0.7176, 0.4672], ["O", "4e", 0.3186, 0.015, 0.253]], "relaxed_in": "r²SCAN", "starting_structure": "a calculated one from the Alexandria database"}, "ground_state": {"method": "r²SCAN", "program": "dft", "energy_above_hull_meV_per_atom": 73, "magnetic_order": "antiferromagnetic"}, "notes_on_the_results": {"notes": ["At Sb the calculation gives a contact hyperfine field of zero.", "By Löwdin's projections, Sb's valence shell holds 0.96 s and 1.78 p electrons, of which the p orbital along the axis of Vzz holds 0.59 electrons, and the two across it 0.59 each on average. These counts move charge from anions to cations, so they compare only between sites with like neighbours, and to about 0.03 electron. In our tests an imbalance of under 0.2 electron followed the gradient poorly. In a few test crystals an s electron was worth about −19 mm/s of shift, and a p electron +1.", "The remaining notes are on the crystal's structure and ground state.", "Without a U, the gap in r²SCAN of a compound with moments on an open d shell can be several times too narrow."]}, "run_times": {"this_property": ["r²SCAN single point with electric field gradients (40 atoms, 80 k-points, spin-polarised): 73 s on 16 vCPUs (AMD EPYC).", "r²SCAN single point (40 atoms, 80 k-points, spin-polarised): 84 s on 16 vCPUs (AMD EPYC).", "Together these used 42 vCPU-minutes."]}}